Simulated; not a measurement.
{"formula": "Y2S3", "space_group": "P2_1/m", "property": "an insulator's quasiparticle gap, as photoemission measures it", "method": {"name": "G₀W₀, starting from the crystal as relaxed in r²SCAN", "program": "dft", "settings": {"start": "HSE06"}, "as_run": ["G₀W₀ from HSE06, by the DFT code, on the structure that r²SCAN relaxed in the DFT code, with the screening's full dependence on frequency and without spin–orbit coupling or phonons."], "by_quantity": ["band gap, least direct gap: G₀W₀ from HSE06"], "in_general": "One step of many-body perturbation theory corrects a starting functional's band edges for screened exchange and correlation. Excitons, phonons and spin–orbit coupling, which usually lower absorption edges, are left out. Started from r²SCAN it averaged 0.1 eV above 24 simple solids' measured gaps, and started from HSE06 0.3, scattering by 0.2. From r²SCAN, shallow filled d levels left gaps too narrow, by 1.4 eV in CuCl and 0.5 in ZnO, probably partly because our basis is incomplete. The DFT code calculates the quasiparticle levels. Our own scripts extrapolate them in plane waves and k-points, interpolate the corrections onto the crystal's denser bands, and for heavy atoms may estimate spin–orbit coupling from its effect in r²SCAN."}, "notes": ["G₀W₀ from HSE06, by the DFT code, on the structure that r²SCAN relaxed in the DFT code, with the screening's full dependence on frequency and without spin–orbit coupling or phonons."], "values": {"band_gap_by_G₀W₀_from_HSE06_in_eV": 3.07, "least_direct_gap_by_G₀W₀_from_HSE06_in_eV": 3.07, "excess_of_the_least_direct_gap_over_the_band_gap_by_G₀W₀_from_HSE06_in_eV": 0}, "structure": {"cell": {"a": 10.201, "b": 4.033, "c": 17.646, "beta": 98.63}, "sites": [["Y", "2e", 0.013, 0.25, 0.101], ["Y", "2e", 0.3112, 0.25, 0.4798], ["Y", "2e", 0.3126, 0.25, 0.7796], ["Y", "2e", 0.3757, 0.25, 0.0699], ["Y", "2e", 0.6702, 0.25, 0.7185], ["Y", "2e", 0.9513, 0.25, 0.3852], ["S", "2e", 0.1323, 0.25, 0.9687], ["S", "2e", 0.1816, 0.25, 0.3184], ["S", "2e", 0.2306, 0.25, 0.6273], ["S", "2e", 0.4484, 0.25, 0.9248], ["S", "2e", 0.4928, 0.25, 0.2319], ["S", "2e", 0.5491, 0.25, 0.5757], ["S", "2e", 0.7897, 0.25, 0.8687], ["S", "2e", 0.8619, 0.25, 0.2177], ["S", "2e", 0.8844, 0.25, 0.5327]], "relaxed_in": "r²SCAN", "starting_structure": "a measured one from the Crystallography Open Database"}, "notes_on_the_results": {"notes": ["Band gap by G₀W₀: 3.07 eV, direct, at Γ.", "In HSE06, G₀W₀'s two edge states lie 2.38 eV apart. With bare exact exchange in place of HSE06's exchange and correlation they would lie 8.7 eV apart, so screening takes back 5.6 eV. The quasiparticles' weights Z are 0.79 at the top and 0.82 at the bottom.", "Convergence: 10 k-points, with the screening and the empty bands cut off at 100 eV, give an unconverged 2.91 eV. Extrapolating the mesh, from 4 and 10 points, changes that by −0.01 eV. Extrapolating the basis, by runs with harder PAW files and cutoffs of up to 260 eV on a coarser mesh, from r²SCAN, and by a remainder that is fitted to higher cutoffs in small cells, changes it by +0.17 eV. The numerical error is about ±0.06 eV, mostly from the basis.", "Spin–orbit coupling changes r²SCAN's gap by under 0.02 eV."], "on_the_method": {"caveats": ["The numerical error is about ±0.06 eV, mostly from the basis."], "uncertainty_of_the_calculation": {"band gap": "0.06 eV"}}}, "run_times": {"this_calculation": ["G₀W₀@HSE06 quasiparticle energies with their ground state (30 atoms, 4 k-points, 1,750 bands, 100 eV screening cutoff): 62 s on 16 vCPUs (AMD EPYC).", "G₀W₀@HSE06 quasiparticle energies with their ground state (30 atoms, 10 k-points, 1,750 bands, 100 eV screening cutoff): 2.7 min on 60 vCPUs (AMD EPYC).", "G₀W₀@r²SCAN quasiparticle energies with their ground state, 2 runs (30 atoms, 2 k-points): 3.9 min (1,750 bands, 100 eV screening cutoff) and 5.5 min (1,873 bands, 105 eV screening cutoff) on 4 vCPUs (Intel Xeon).", "G₀W₀@r²SCAN quasiparticle energies with their ground state (30 atoms, 2 k-points, 3,574 bands, 165 eV screening cutoff): 90 s on 16 vCPUs (AMD EPYC).", "G₀W₀@r²SCAN quasiparticle energies with their ground state (30 atoms, 2 k-points, 6,953 bands, 260 eV screening cutoff): 4.5 min on 60 vCPUs (AMD EPYC).", "r²SCAN single point with band energies (30 atoms, 16 k-points, bands at 5 k-points): 18 s on 16 vCPUs (Intel Xeon).", "r²SCAN+SOC single point with band energies (30 atoms, 16 k-points, with a search for the band edges over many further k-points): 34 s on 16 vCPUs (AMD EPYC).", "Together these used 8.8 vCPU-hours."]}}